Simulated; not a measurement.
{"property": "XPS core-level shifts at a defect", "host": "silicon", "formula": "Si", "space_group": "Fd-3m", "defect": "Al on a site of Si next to Te on a site of Si", "symbol": "Al_Si–Te_Si(+1)", "charge": 1, "series": ["Core-level shifts of Al in silicon", "Core-level shifts of Te in silicon", "Core-level shifts of the host's atoms around a guest on a site of Si next to Te on a site of Si in silicon"], "method": "Every value is calculated by DFT, and not measured, in the plane-wave PAW program VASP 6.6.1. The cell has 216 sites, on a lattice from r²SCAN in our DFT code, with one mean-value k-point, a cutoff of 320 eV and the PAW files Al_GW, Si_GW and Te_GW. The start is the lowest state of this charge in an earlier search of many sites, shapes and spins, in r²SCAN and HSE06. Its relaxation is in the meta-GGA r²SCAN, as a closed shell. That state's bonds, charges and core levels are used to choose at most three atoms, within 5.5 Å of the defect. On that structure, r²SCAN, the screened hybrid HSE06 and the GGA PBEsol give each one's binding energy as the difference of two total energies (ΔSCF), without and with a whole core hole. Its electron leaves the cell, the valence electrons relax, and the atoms and the other core electrons are held. The hole has no spin, and there is no spin–orbit coupling. Such an energy holds a constant of the PAW file, so only its shift is given, from a reference in the same supercell. Our own code aligns each cell with the perfect one by its far atoms' core levels, and takes out the potential of a charged defect's images, as Kumagai and Oba's point charges (Phys. Rev. B 89, 195205) in the crystal's calculated static permittivity. The warm-ups start from neutral atoms' density, which in a charged cell draws a harmless warning from VASP's mixer (BRMIX).", "definitions": "A positive shift is to a higher binding energy. It's that between two peaks of one sample, with one Fermi level, in the limit of few defects. A defect that moves the Fermi level also moves all the peaks together, which isn't counted. A charged defect's own potential is counted, with no screening by free carriers or by a nearby defect of the other sign. The initial-state part is from the Kohn–Sham core level in the ground state, and the screening part is the rest, which is negative where the electrons screen the hole better than at the reference. The final state is the one that an SCF with a closed shell reached, and there are no satellites, widths or intensities. Few atoms lie beside a dilute defect, so a shift doesn't show that its peak could be seen. A small v is a vacancy.", "lab_check": "This method missed its lab check, whose mark was a mean miss of 25%. On 36 shifts of a host's atom with one or two known bonds changed, r²SCAN's mean miss was 0.63 eV, or 56% of the measured shifts' mean size (59% in HSE06 and 52% in PBEsol). Of the 34 that were measured at 0.3 eV or more, it gave 33 the right sign and 1 almost no shift, but it gave the smaller shift of Si–H in silicon the wrong sign. All are lines of O, C, Si, Ge or As, so no metal's line was checked, and none was measured at a lone defect in a bulk crystal. They are of the same bond at a surface, at an interface or in a film, where its strain, screening and charge differ. Our shift was too large in 13 of the 14 where our defect was charged (mostly O–H), and too small in 15 of the 22 where it was neutral. On 6 shifts between two forms of a guest, mostly in heavily doped or implanted samples, r²SCAN's mean miss was 2.55 eV (89%), with every sign right. Most of that miss is from two shifts in SiO₂ between forms of opposite charge, which it made about 2.5 times too large.", "known_error": "In our tests in r²SCAN, a cell about twice as large moved 35 shifts at 16 charged defects by a mean 0.02 eV (1.5% of their mean size) and at most 0.08, and 12 shifts at 6 neutral ones by a mean 0.04 eV (6%) and at most 0.15, at a deep defect in silicon. A cutoff of 600 eV with harder PAW files for the light elements moved 20 shifts by a mean 0.01 eV (0.7%). Like atoms' core levels in the perfect cells differ by up to 0.04 eV, and mostly by under 0.01, so a shift of under 0.1 eV means little. Searching 61 defects again, with three times the random moves, found a lower state at 7 of their 183 stable charges (4%).", "notes": ["With one k-point, atoms that should be alike beside a deep defect in silicon can differ in their places and shifts, and the most shifted of them is the one given. ", "In our tests on a few gas molecules, the frozen core of this PAW file for Al put two Al 2p shifts a mean 0.15 eV (12%) off all-electron ΔSCF's in PySCF.", "In our tests on a few gas molecules, the frozen core of this PAW file for Si made Si 2p shifts about 10% larger than all-electron ΔSCF's in PySCF with bonds to F or Cl, and about 20% with bonds to O."], "lines": [{"line": "Al 2p", "atom": "Al1", "which": "the defect's own Al", "neighbours_in_r²SCAN": "3 Si at 2.39 to 2.40 Å and 1 Te at 2.69 Å", "against": "the line of Al_Si(-1) in the same crystal", "shift_eV": {"r²SCAN": 1.32, "HSE06": 1.35, "PBEsol": 1.23}, "agreement_between_methods": "The three methods agree on the sign. They span 0.12 eV, or 9% of their mean size.", "parts_in_r²SCAN_eV": {"initial_state": 1.25, "screening": 0.07}, "alignment_and_images_included_in_r²SCAN_eV": 0.47, "reference_sites_in_r²SCAN": [{"neighbours": "4 Si at 2.41 to 2.42 Å"}]}, {"line": "Te 3d", "atom": "Te2", "which": "the defect's own Te", "neighbours_in_r²SCAN": "3 Si at 2.60 Å and 1 Al at 2.69 Å", "against": "the line of Te_Si(+2) in the same crystal", "shift_eV": {"r²SCAN": -0.55, "HSE06": -0.57, "PBEsol": -0.51}, "agreement_between_methods": "The three methods agree on the sign. They span 0.06 eV, or 11% of their mean size.", "parts_in_r²SCAN_eV": {"initial_state": -0.63, "screening": 0.08}, "alignment_and_images_included_in_r²SCAN_eV": -0.22, "reference_sites_in_r²SCAN": [{"neighbours": "4 Si at 2.62 Å"}]}, {"line": "Si 2p", "atom": "Si7", "which": "the Si whose bonds the defect changes most, or one of several such, which is on or near a site of its own, 2.6 Å from the nearest part of the defect", "neighbours_in_r²SCAN": "3 Si at 2.34 to 2.35 Å and 1 Te at 2.60 Å", "against": "the line of Si in the perfect crystal", "shift_eV": {"r²SCAN": 0.97, "HSE06": 1.03, "PBEsol": 0.88}, "agreement_between_methods": "The three methods agree on the sign. They span 0.15 eV, or 16% of their mean size.", "parts_in_r²SCAN_eV": {"initial_state": 1.03, "screening": -0.06}, "alignment_and_images_included_in_r²SCAN_eV": 0.24, "reference_sites_in_r²SCAN": [{"neighbours": "4 Si at 2.36 Å"}]}], "structure_in_r²SCAN": {"shape": "One Al lies 0.30 Å from a 4-fold site of Si, with 3 Si at 2.39 to 2.40 Å and 1 Te at 2.69 Å. One Te lies on a 4-fold site of Si, with 3 Si at 2.60 Å and 1 Al at 2.69 Å. Those two atoms are 2.69 Å apart.", "largest_force_eV_per_Å": 0.01, "triplet_above_the_closed_shell_at_this_structure_and_k_point_eV": 0.98, "nearest_and_most_shifted_atoms": {"columns": "atom, x, y and z (Å from the defect's middle), and initial-state shift (eV; Al 2p, Si 2p and Te 3d) from its own site in the perfect crystal, or for one of the defect's own atoms from its reference", "rows": ["Al1 -0.777 0.774 0.777 +1.25", "Te2 0.777 -0.774 -0.777 -0.63", "Si3 -2.031 2.028 -0.830 -0.24", "Si4 0.830 2.028 2.032 -0.24", "Si5 -2.031 -0.835 2.032 -0.23", "Si6 2.264 -2.269 0.743 +1.03", "Si7 -0.743 -2.270 -2.264 +1.03", "Si8 2.270 0.744 -2.270 +1.02", "Si9 -3.350 0.590 3.350 +0.14", "Si10 -3.351 3.350 0.590 +0.13", "Si11 -0.590 3.350 3.351 +0.13", "Si12 3.527 -0.778 -3.526 +0.40", "Si13 0.777 -3.526 -3.524 +0.40", "Si14 3.525 -3.526 -0.777 +0.40", "Si15 -0.619 3.363 -2.131 +0.21", "Si16 2.132 3.363 0.620 +0.21", "Si17 0.727 2.007 -3.513 +0.39", "Si18 3.513 2.007 -0.726 +0.39"]}, "references": {"Al_Si(-1)": "One Al lies on a 4-fold site of Si, with 4 Si at 2.41 to 2.42 Å.", "Te_Si(+2)": "One Te lies on a 4-fold site of Si, with 4 Si at 2.62 Å."}, "primitive_cell_Å": ["0.0000 2.7221 -2.7221", "-2.7221 -2.7221 0.0000", "0.0000 2.7221 2.7221"], "supercell_matrix": [[-3, -6, -3], [-3, 0, 3], [-3, 0, -3]], "nearest_image_Å": 16.3}, "run_times": ["r²SCAN relaxation in VASP, with core levels and a triplet's single point, 3 runs (216 atoms): 602 to 964 s each on 16 vCPUs (AMD EPYC).", "r²SCAN relaxation of the perfect cell in VASP, with core levels and Bader charges (216 atoms): 466 s on 16 vCPUs (AMD EPYC).", "r²SCAN single point in VASP, and its Bader charges in critic2 (216 atoms): 447 s on 16 vCPUs (Intel Xeon).", "r²SCAN single points without a core hole and with each, in VASP, from a semilocal warm-up, 4 runs (216 atoms): 456 to 994 s each on 16 vCPUs (AMD EPYC, Intel Xeon).", "HSE06 single point without a core hole, in VASP, from a semilocal warm-up, 4 runs (216 atoms): 758 to 1,414 s each on 16 vCPUs (AMD EPYC, Intel Xeon).", "HSE06 single point with a core hole, in VASP, from a semilocal warm-up, 6 runs (216 atoms): 870 to 1,351 s each on 16 vCPUs (AMD EPYC, Intel Xeon).", "PBEsol single points without a core hole and with each, in VASP, from a semilocal warm-up, 4 runs (216 atoms): 225 to 481 s each on 16 vCPUs (AMD EPYC, Intel Xeon).", "PBEsol single point without a core hole, in VASP, from a semilocal warm-up (216 atoms): 156 s on 16 vCPUs (AMD EPYC)."]}